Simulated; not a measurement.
{"formula": "Tl2SbCl3F2", "space_group": "P-1", "property": "electric field gradients and quadrupole couplings", "method": {"name": "r²SCAN+rVV10", "program": "dft", "known_error": "In our tests on 74 crystals, 83 quadrupole couplings of various elements lay typically 10% from the measured ones, and within 25% four times in five, though small ones can be far off."}, "notes": ["The gradients are for atoms at rest. Vzz is the tensor's principal value of largest size. A coupling is the size of eQVzz/h, for the isotope's tabulated quadrupole moment Q (Stone, IAEA, INDC(NDS)-0833, 2021). A site's number counts its element's sites in the structure's order.", "Spin–orbit coupling is left out, which can move the gradients at and beside Tl and Sb. In our tests it moved some heavy elements' by next to nothing, and Bi's in Bi₂Se₃ by over half.", "We haven't compared a gradient at Tl1, Tl2 and Tl3 with measurement, so the known error doesn't cover it.", "The remaining notes are on the crystal's structure and ground state.", "Without spin–orbit coupling, the gap in r²SCAN+rVV10 of a halide of Tl or Pb is typically about 10% too narrow.", "With spin–orbit coupling a gap in r²SCAN+rVV10 is usually too narrow, so it needn't be nearer the real one than the gap without."], "values": {"sites": {"Tl1": {"Vzz_1e21_V_per_m2": -6.74, "asymmetry": 0.14}, "Tl2": {"Vzz_1e21_V_per_m2": 1.49, "asymmetry": 0.61}, "Tl3": {"Vzz_1e21_V_per_m2": -6.69, "asymmetry": 0.25}, "Sb1": {"Vzz_1e21_V_per_m2": -0.92, "asymmetry": 0.7, "isotope": "121Sb", "quadrupole_coupling_size_MHz": 12.1, "highest_NQR_line_MHz": 3.36}, "Sb2": {"Vzz_1e21_V_per_m2": -30.0, "asymmetry": 0.08, "isotope": "121Sb", "quadrupole_coupling_size_MHz": 393, "highest_NQR_line_MHz": 118}, "Cl1": {"Vzz_1e21_V_per_m2": 7.64, "asymmetry": 0.35, "Vzz_axis": "towards a neighbouring Sb", "isotope": "35Cl", "quadrupole_coupling_size_MHz": 15.1, "highest_NQR_line_MHz": 7.7}, "Cl2": {"Vzz_1e21_V_per_m2": 9.45, "asymmetry": 0.24, "Vzz_axis": "towards a neighbouring Sb", "isotope": "35Cl", "quadrupole_coupling_size_MHz": 18.7, "highest_NQR_line_MHz": 9.42}, "Cl3": {"Vzz_1e21_V_per_m2": -2.15, "asymmetry": 0.52, "Vzz_axis": "at 78° to its shortest bond (to Sb)", "isotope": "35Cl", "quadrupole_coupling_size_MHz": 4.24, "highest_NQR_line_MHz": 2.22}, "Cl4": {"Vzz_1e21_V_per_m2": 9.44, "asymmetry": 0.21, "Vzz_axis": "towards a neighbouring Sb", "isotope": "35Cl", "quadrupole_coupling_size_MHz": 18.6, "highest_NQR_line_MHz": 9.39}, "Cl5": {"Vzz_1e21_V_per_m2": 9.82, "asymmetry": 0.27, "Vzz_axis": "towards a neighbouring Sb", "isotope": "35Cl", "quadrupole_coupling_size_MHz": 19.4, "highest_NQR_line_MHz": 9.81}, "F1": {"Vzz_1e21_V_per_m2": 10.0, "asymmetry": 0.02}, "F2": {"Vzz_1e21_V_per_m2": 11.3, "asymmetry": 0.04}, "F3": {"Vzz_1e21_V_per_m2": 11.4, "asymmetry": 0.01}}}, "structure": {"cell": {"a": 7.322, "b": 7.357, "c": 12.66, "alpha": 84.56, "beta": 79.27, "gamma": 61.14}, "sites": [["Tl", "2i", 0.1005, 1.0038, 0.681], ["Tl", "2i", 0.309, 0.3321, 0.0841], ["Tl", "2i", 0.4323, 0.3397, 0.6906], ["Sb", "1a", 0, 0, 0], ["Sb", "2i", 0.1969, 0.338, 0.3973], ["Cl", "1f", 0.5, 0, 0.5], ["Cl", "2i", 0.1462, 0.6684, 0.8783], ["Cl", "2i", 0.2008, 0.6965, 0.4984], ["Cl", "2i", 0.273, 0.1047, 0.8809], ["Cl", "2i", 0.292, 0.7741, 0.1227], ["F", "2i", 0.0186, 0.5472, 0.2993], ["F", "2i", 0.228, 0.1259, 0.3025], ["F", "2i", 0.4413, 0.3369, 0.3023]], "relaxed_in": "r²SCAN+rVV10", "starting_structure": "a guess, made by putting other elements into another crystal's structure, and relaxing or resizing it with learned potentials"}, "ground_state": {"method": "r²SCAN+rVV10", "program": "dft", "energy_above_hull_meV_per_atom": 5, "magnetic_order": "none"}, "notes_on_the_results": {"notes": ["By Löwdin's projections, Cl2's p orbital along the axis of Vzz holds 1.68 electrons, and the two across it 1.87 each on average; Cl4's p orbital along the axis of Vzz holds 1.68 electrons, and the two across it 1.87 each on average; Cl5's p orbital along the axis of Vzz holds 1.68 electrons, and the two across it 1.87 each on average. These counts move charge from anions to cations, so they compare only between sites with like neighbours, and to about 0.03 electron. In our tests an imbalance of under 0.2 electron followed the gradient poorly."]}, "run_times": {"this_property": ["r²SCAN+rVV10 single point with electric field gradients (24 atoms, 75 k-points): 40 s on 16 vCPUs (Intel Xeon).", "r²SCAN+rVV10 single point (24 atoms, 75 k-points): 54 s on 16 vCPUs (Intel Xeon).", "Together these used 25 vCPU-minutes."]}}